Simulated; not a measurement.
{"formula": "LiPbBiCl6", "space_group": "P-31c", "property": "band gap", "method": {"name": "HSE06, without phonons or spin–orbit coupling, but for the values that name the coupling", "program": "dft", "known_error": "In our tests on ten halides of Tl or Pb, HSE06 without spin–orbit coupling missed the measured gap by 0.3 eV on average, either way."}, "notes": ["The change that spin–orbit coupling makes to the gap is from HSE06 made self-consistent with it.", "In our tests on five halides of Tl or Pb, HSE06's gap with the coupling was 0.4 to 1.0 eV narrower than the measured one."], "structure": {"cell": {"a": 6.731, "c": 12.445}, "sites": [["Li", "2c", "1/3", "2/3", 0.25], ["Pb", "2b", 0, 0, 0], ["Bi", "2d", "2/3", "1/3", 0.25], ["Cl", "12i", 0.0174, 0.3645, 0.1298]], "relaxed_in": "r²SCAN+rVV10", "starting_structure": "a calculated one from the Alexandria database"}, "values": {"band_gap_eV": 3.91, "gap_type": "direct", "valence_top_at": "Γ", "conduction_bottom_at": "Γ", "least_direct_gap_eV": 3.91, "band_gap_with_spin_orbit_eV": 2.69, "least_direct_gap_with_spin_orbit_eV": 2.69}, "ground_state": {"method": "r²SCAN+rVV10", "program": "dft", "energy_above_hull_meV_per_atom": 25, "band_gap_eV": 3.44, "band_gap_with_spin_orbit_eV": 2.26, "magnetic_order": "none"}, "run_times": {"this_property": ["HSE06 single point with band energies (18 atoms, 12 k-points, bands at 5 k-points): 33 s on 16 vCPUs (Intel Xeon).", "HSE06 single point (18 atoms, 12 k-points): 6 s on 16 vCPUs (AMD EPYC).", "HSE06+SOC single point (18 atoms, 12 k-points): 32 s on 16 vCPUs (AMD EPYC).", "Together these used 19 vCPU-minutes."]}}